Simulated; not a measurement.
{"formula": "BaPaO3", "space_group": "Pm-3m", "property": "refractive index and optical absorption", "method": {"name": "r²SCAN by independent particles, moved to HSE06's gap, without excitons, local fields, phonons or spin–orbit coupling", "program": "dft", "known_error": "We have no test on magnets, and in our tests on 54 other crystals with direct gaps over 1.2 eV, it missed the refractive index measured below the gap by 3% on average."}, "notes": ["Spin–orbit coupling, which is left out, splits a partly filled f shell, and may change the gap and this spectrum markedly.", "The onsets share the error of HSE06's gap. We have no test on such magnets, and in our tests on four magnetic dioxides of actinides HSE06 missed the measured gap by 0.3 eV on average.", "The remaining notes are on the crystal's structure and ground state.", "A real form can lie above another if it is made at high pressure or temperature. DFT can also misrank two forms, as r²SCAN puts rutile above anatase, and hcp Co above bcc.", "Few compounds of Pa have been made, so a missing competing phase is likelier than usual.", "A partly filled 5f shell has several states in r²SCAN, and a calculation can end in one that is up to 0.1 eV per atom above the lowest, with another gap and another ranking of the magnetic orders.", "r²SCAN puts the filled 5f levels of protactinium too high and the empty ones too low, so the real gap may be much wider than r²SCAN's, as it was by 1.5 to 2 eV in our tests of three dioxides.", "The ground state's two gaps alone don't show whether spin–orbit coupling has inverted the bands.", "With spin–orbit coupling a gap in r²SCAN is usually too narrow, unless the bands are inverted, so it needn't be nearer the real one than the gap without.", "r²SCAN can choose the wrong magnetic order, or give one to a crystal that really has none."], "caution": "Some of these results are doubtful; see the notes after them.", "values": {"refractive_index_at_long_wavelengths": 2.1, "electronic_permittivity": 4.42, "refractive_index_at_589_nm": 2.32, "abbe_number": null, "onset_of_direct_absorption_at_1_per_μm_eV": 1.84, "onset_above_band_gap_eV": 0.38, "onset_of_direct_absorption_at_10_per_μm_eV": 2.31, "direct_absorption_at_589_nm_per_μm": 7.1, "efficiency_of_an_ideal_solar_cell_0.5_μm_thick_by_direct_absorption_percent": 20.9}, "structure": {"cell": {"a": 4.49}, "sites": [["Ba", "1a", 0, 0, 0], ["Pa", "1b", 0.5, 0.5, 0.5], ["O", "3c", 0, 0.5, 0.5]], "relaxed_in": "r²SCAN", "starting_structure": "a calculated one from the Materials Project"}, "ground_state": {"method": "r²SCAN", "program": "dft", "energy_above_hull_meV_per_atom": 57, "magnetic_order": "antiferromagnetic"}, "notes_on_the_results": {"notes": ["Every transition is moved up by 1.16 eV, which makes the least direct gap 1.46 eV, as in HSE06. That is also its band gap.", "The transition across r²SCAN's least direct gap is forbidden or nearly so: its Kane energy 2|p|²/m is under 0.01 eV. No transition at that point up to 3.0 eV higher has a mean Kane energy of 1 eV.", "Direct absorption that is under 1 per μm, but can still matter in a thick piece, begins at the least direct gap of 1.46 eV.", "Up to 8 eV, the mean ε₂, smoothed, has peaks of 2.0 at 2.4 eV and 1.1 at 3.7 eV.", "Light of 589 nm lies above the direct gap, so the index there is the real part of a complex one, which we haven't tested and which can change fast with the wavelength. The index doesn't rise from 656 nm to 486, where it is 2.44 and 1.94, so it has no Abbe number.", "Sunlight (AM1.5G) offers 30.5 mA/cm² above the band gap of 1.46 eV, of which a film 500 nm thick on a mirror, with no reflection at its front, absorbs 19.7. With only the radiative loss of a perfect absorber with that gap, a film's efficiency would be 20.9%. That is as uncertain as the absorption near the edge.", "The shift exceeds the gap that it corrects, so the strength of the absorption near the edge is uncertain. Where that absorption is strong, the index is uncertain too, even at long wavelengths. In a magnet one shift for all transitions is crude, and those within an ion's own shell, which colour many such crystals, are missing. With Pa, spin–orbit coupling could lower the edge by anything from almost nothing to about 1.2 eV, depending on which states form it. If p, d or f levels of Pa form a band edge, spin–orbit coupling mixes them, which can brighten a weak or forbidden transition, though not one that parity forbids. r²SCAN misplaces the f levels of Pa, so the transitions from or to them are unreliable.", "The remaining notes are on the crystal's structure and ground state.", "The crystal lies 57 meV per atom above another structure of this formula, one built by analogy with a form of BaUO₃, in space group Pnma.", "The ground state's moments on protactinium are the spins alone, without the orbital moments that spin–orbit coupling brings. The real moments on protactinium, and their order, may be quite different, or they may vanish."]}, "run_times": {"this_property": ["HSE06 single point with band energies (10 atoms, 4×4×4 k-mesh, bands at 1 k-point, spin-polarised): 31 s on 16 vCPUs (AMD EPYC).", "PBEsol+U single point (10 atoms, 16 k-points, spin-polarised): 4 s on 4 vCPUs (Intel Xeon 6975P-C).", "HSE06 single point (10 atoms, 4×4×4 k-mesh, spin-polarised): 47 s on 16 vCPUs (Intel Xeon).", "r²SCAN single point with independent-particle optics, 2 runs (10 atoms, 6×6×6 k-mesh, spin-polarised): 16 s (1 k-point for the optics, 47 empty bands) and 3.6 min (71 empty bands) on 4 vCPUs (AMD EPYC).", "Together these used 37 vCPU-minutes."]}}